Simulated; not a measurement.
{"formula": "CsC2N5", "space_group": "C2/c", "property": "relaxed structure and formation energy", "method": {"name": "r²SCAN", "program": "dft", "known_error": "On compounds other than oxides and halides in our tests, it missed measured formation enthalpies by 0.06 eV per atom and volumes by 1.6% on average. Its competing phases and elements may have used one too. Put on one zero, their energies agreed within 0.13 meV per atom in nine of ten, but about one magnetic run in fifty ended in another state."}, "notes": ["A learned potential took the relaxation's first steps, and DFT finished it. No distortion of lower symmetry was looked for, except any that an order of spins or orbitals brings, so the crystal may be unstable against one.", "The hull is built from a list of measured and predicted phases of these elements, in the same method. Most of those were relaxed by a learned potential and then loosely by DFT, which in a few left the potential's cell as it was.", "A label such as C1 counts that element's sites, in the structure's order.", "The formation energy is relative to bcc Cs, graphite and N₂ molecules.", "Our list of phases has no other structure of this formula, so none was compared.", "The gap in r²SCAN is typically 20 to 30% too narrow, by our tests."], "values": {"formation_energy_eV_per_atom": 0.054, "energy_above_hull_meV_per_atom": 246, "cohesive_energy_eV_per_atom": 4.93, "band_gap_eV": 4.69, "gap_is_direct": true, "least_direct_gap_eV": 4.69, "density_g_per_cm3": 2.72, "volume_Å3_per_atom": 17.34, "magnetic_order": "none", "dimensions_of_bonding": 3, "is_polar": false, "nearest_neighbours_Å": {"C–N": 1.16, "N–N": 1.32, "Cs–N": 3.24}, "neighbours": {"Cs": "11 N at 3.24 to 3.56 Å", "C1": "2 N at 1.34 Å and 1 C at 1.41 Å", "C2": "1 N at 1.16 Å and 1 C at 1.41 Å (N–C–C 180°)", "N1": "1 C at 1.16 Å and 3 Cs (1 at 3.36 and 2 at 3.56 Å)", "N2": "2 N at 1.32 and 1.33 Å (110° apart) and 2 Cs at 3.24 and 3.34 Å", "N3": "1 N at 1.33 Å, 1 C at 1.34 Å (N–N–C 104°) and 2 Cs at 3.32 and 3.33 Å"}, "lowest_mixture_of_other_formulas": [{"formula": "CsC2N3", "space_group": "P1", "share_of_atoms": 0.75, "formation_energy_eV_per_atom": -0.25, "structure_is_from": "our own calculations"}, {"formula": "N2", "space_group": "Pa-3", "share_of_atoms": 0.25, "formation_energy_eV_per_atom": -0.016, "structure_is_from": "the Materials Project"}], "energy_above_that_mixture_meV_per_atom": 246}, "structure": {"cell": {"a": 8.424, "b": 11.095, "c": 6.908, "beta": 120.76}, "sites": [["Cs", "4e", 0, 0.1122, 0.25], ["C", "4e", 0, 0.5779, 0.25], ["C", "4e", 0, 0.7052, 0.25], ["N", "4e", 0, 0.8095, 0.25], ["N", "8f", 0.0871, 0.3981, 0.2758], ["N", "8f", 0.147, 0.4894, 0.7937]], "relaxed_in": "r²SCAN", "before_relaxation": {"source": "a measured one from the Crystallography Open Database", "space_group": "C2/c", "cell": {"a": 8.297, "b": 11.04, "c": 6.983, "beta": 120.31}, "sites": [["Cs", "4e", 0, 0.1109, 0.25], ["C", "4e", 0, 0.5764, 0.25], ["C", "4e", 0, 0.7059, 0.25], ["N", "4e", 0, 0.8089, 0.25], ["N", "8f", 0.0881, 0.3963, 0.2798], ["N", "8f", 0.1493, 0.4901, 0.8008]]}}, "measured": ["Measured at an unlisted temperature: a = 8.297 Å, b = 11.040 Å, c = 6.983 Å and β = 120.31° (Inorganic Chemistry, 2000; COD 4320904). The relaxed volume is 0.5% larger. In the measured cell, the relaxed fractional coordinates put every atom within 0.05 Å of its measured place."], "notes_on_the_results": {"notes": ["No moments survive from a start with parallel spins.", "The band gap is direct, at Γ."]}, "run_times": {"relaxation_and_ground_state": ["The learned potential PET-MAD, first guess at the structure, which DFT may not use (16 atoms): 12 s on 4 vCPUs (AMD EPYC).", "r²SCAN single point, 2 runs (16 atoms): 8 s (36 k-points, spin-polarised) and 10 s (150 k-points) on 4 vCPUs (AMD EPYC 9R45).", "r²SCAN relaxation (16 atoms, 36 k-points, 8 steps): 72 s on 4 vCPUs (AMD EPYC 7R43).", "r²SCAN single point with band energies, 2 runs (16 atoms, 36 k-points): 6 s (bands at 5 k-points) and 15 s (bands at 64 k-points) on 4 vCPUs (Intel Xeon 6975P-C).", "Together these used 8.2 vCPU-minutes."]}}